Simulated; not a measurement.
{"pair": "Be–I", "atomic_numbers": [4, 53], "series": ["Short-range repulsion between Be and another atom", "Short-range repulsion between I and another atom"], "about": "The energy of two neutral atoms as they're pushed together, over that of the separate atoms in the same method. It sets how an ion scatters and slows in plasma etching, sputtering and implantation. Each value is that of the lowest electronic state found with the nuclei at rest. A real collision can be too fast to stay in that state, and can eject electrons, and in a solid the neighbours change the last few eV.", "method": "All-electron calculations in PySCF, spin-unrestricted, with scalar relativity (spin-free X2C), Gaussian nuclei, density fitting and no spin–orbit coupling. The basis is Dyall's uncontracted all-electron triple-zeta one, to which we added even-tempered diffuse functions, and d and f functions in its gaps. It has no counterpoise correction. Of the functionals, r²SCAN is the main one, and only ωB97M-V has a term for dispersion.", "search": "At each distance r²SCAN searched the spins and the numbers of filled σ, π, δ and φ orbitals, in the like double-zeta basis, with real orbitals and the symmetry C2v. It moved one electron at a time, tried the neighbouring distances' configurations and orbitals, and tried opposite spins on the two atoms. The other methods ranked up to twelve of its configurations within 2 eV of its lowest, in that basis. Its own lowest few and each of theirs were then run in the triple-zeta basis, where each method gives its lowest. They all start from r²SCAN's orbitals, so they can miss a state that it puts higher or lacks, as where Hartree–Fock would part the two spins further, or slide into another of the same symmetry. No solution's stability was tested, so one may be a saddle point, and too high. For each free atom, up to eight within 2 eV were run in every method. A d-block atom was also run from every high-spin filling of its s and d orbitals, and of their hybrids. Under about 100 eV, Hartree–Fock then made a like search of its own for the pair, and gives the lower of its two results. MP2 and CCSD(T) weren't run on that search's states.", "correlated_methods": "CCSD(T) is unrestricted MP2 in the triple-zeta basis, plus the difference between CCSD(T) and MP2 in the double-zeta one, without its highest empty orbitals. For the pair it's the lowest over the configurations that are lowest in r²SCAN, ωB97M-V or MP2. A run with an amplitude over 0.6 has broken down, and isn't counted, for the pair or for an atom. CCSD(T) also needs the same Hartree–Fock determinant in both bases. So under 100 eV it isn't given where a jump in the difference between their MP2 correlation energies suggests otherwise, as at about 0.2% of points. MP2 and CCSD(T) correlate the outer 29 of the 57 electrons, and are given only at distances where a gap still lies between those and the rest. In MP2 tests of four heavy pairs that freeze shallow shells, that raised the repulsion by up to 4% at 20 to 110 eV, and by up to 16% at a few eV.", "formulas": "ZBL, Kr–C and Molière aren't calculations of this pair. They're the general screened Coulomb formulas that simulators of sputtering and implantation use, with the last two on Firsov's screening length, as in SDTrimSP's manual (Mutzke et al., report IPP 2019-02).", "numerical_checks": "A sample of 89 pairs was searched again, about twice as widely. Atoms with open d shells are the hardest to search, and there is one such atom in 39 of those pairs, and two in 14. Of the sample's 1845 distances, the second search was over 0.05 eV lower at 5 (at worst by 0.08 eV, for Mg–La at 2.2 Å, or 4% of its energy of 2.11 eV), and the first at 4 (at worst by 0.12 eV, for Br–Zr at 2 Å, or 7.1% of its energy of -1.67 eV). At 24 test geometries of 12 pairs, a much finer grid, exact integrals on the same density, and dropping fewer nearly dependent functions each moved r²SCAN's repulsion by at most 0.004 eV, and at most 0.7%.", "lab_check": "This sort of pair hasn't been checked against measurements, which we have only for pairs of noble gases. Pairs of noble gases missed our check against 26 curves of 14 pairs, which were fitted to the scattering of fast beams between 1954 and 1974, and mostly come from one review (Leonas, Sov. Phys. Usp. 15, 266 (1973)). At the middles of those curves, from 0.4 to 78 eV, r²SCAN's closest approach is off by a mean 5.4% (the mark was 5%, the signed mean is +3.7% and the worst 13%), CCSD(T)'s by 5.4% and the ZBL formula's by 9.7%. In its changes between pairs, of a mean 0.61 Å, r²SCAN is off by 21% (the mark was a third), with the right sign in 219 of the 222 over 0.1 Å.", "doubts": ["Some of these results are doubtful; see the notes after them."], "free_atoms_in_r²SCAN": {"Be": {"spin": 0, "highest_filled_level_eV": -5.75}, "I": {"spin": 1, "highest_filled_level_eV": -7.0}}, "energies_eV": [{"distance_Å": 0.125, "r²SCAN": 9672.3, "LDA": 9665.6, "PBE0": 9670.8, "ωB97M-V": 9672.5, "Hartree–Fock": 9678.4, "MP2": 9673.0, "CCSD(T)": 9673.7, "ZBL": 9946.6, "Kr–C": 9679.7, "Molière": 9271.2}, {"distance_Å": 0.15, "r²SCAN": 7065.7, "LDA": 7058.9, "PBE0": 7064.4, "ωB97M-V": 7066.0, "Hartree–Fock": 7072.1, "MP2": 7066.8, "CCSD(T)": 7067.6, "ZBL": 7210.3, "Kr–C": 6995.4, "Molière": 6712.8}, {"distance_Å": 0.2, "r²SCAN": 4171.3, "LDA": 4164.5, "PBE0": 4170.5, "ωB97M-V": 4171.9, "Hartree–Fock": 4178.1, "MP2": 4173.3, "CCSD(T)": 4174.0, "ZBL": 4163.6, "Kr–C": 4040.7, "Molière": 3908.7}, {"distance_Å": 0.25, "r²SCAN": 2630.6, "LDA": 2624.8, "PBE0": 2630.3, "ωB97M-V": 2631.4, "Hartree–Fock": 2636.6, "MP2": 2632.2, "CCSD(T)": 2632.9, "ZBL": 2610.1, "Kr–C": 2545.9, "Molière": 2504.8}, {"distance_Å": 0.3, "r²SCAN": 1739.7, "LDA": 1734.6, "PBE0": 1739.4, "ωB97M-V": 1740.3, "Hartree–Fock": 1744.5, "MP2": 1740.3, "CCSD(T)": 1740.9, "ZBL": 1728.8, "Kr–C": 1696.8, "Molière": 1712.8}, {"distance_Å": 0.35, "r²SCAN": 1206.2, "LDA": 1201.6, "PBE0": 1205.7, "ωB97M-V": 1206.5, "Hartree–Fock": 1210.2, "MP2": 1206.2, "CCSD(T)": 1206.8, "ZBL": 1192.5, "Kr–C": 1176.5, "Molière": 1226.2}, {"distance_Å": 0.4, "r²SCAN": 872.2, "LDA": 867.8, "PBE0": 871.9, "ωB97M-V": 872.6, "Hartree–Fock": 876.3, "MP2": 872.4, "CCSD(T)": 873.0, "ZBL": 849.1, "Kr–C": 840.5, "Molière": 907.4}, {"distance_Å": 0.45, "r²SCAN": 651.0, "LDA": 646.7, "PBE0": 650.7, "ωB97M-V": 651.5, "Hartree–Fock": 655.3, "MP2": 651.3, "CCSD(T)": 652.0, "ZBL": 620.3, "Kr–C": 614.8, "Molière": 688.1}, {"distance_Å": 0.5, "r²SCAN": 494.7, "LDA": 490.7, "PBE0": 494.6, "ωB97M-V": 495.4, "Hartree–Fock": 499.2, "MP2": 495.2, "CCSD(T)": 495.9, "ZBL": 462.8, "Kr–C": 458.6, "Molière": 531.4}, {"distance_Å": 0.6, "r²SCAN": 292.9, "LDA": 289.5, "PBE0": 292.7, "ωB97M-V": 293.5, "Hartree–Fock": 296.6, "MP2": 292.9, "CCSD(T)": 293.7, "ZBL": 271.0, "Kr–C": 267.5, "Molière": 329.6}, {"distance_Å": 0.7, "r²SCAN": 178.7, "LDA": 176.0, "PBE0": 178.6, "ωB97M-V": 179.3, "Hartree–Fock": 181.6, "MP2": 178.5, "CCSD(T)": 179.2, "ZBL": 167.0, "Kr–C": 164.0, "Molière": 211.7}, {"distance_Å": 0.8, "r²SCAN": 113.5, "LDA": 111.3, "PBE0": 113.5, "ωB97M-V": 114.1, "Hartree–Fock": 116.1, "MP2": 113.3, "CCSD(T)": 113.9, "ZBL": 107.0, "Kr–C": 104.4, "Molière": 139.3}, {"distance_Å": 0.9, "r²SCAN": 74.94, "LDA": 73.16, "PBE0": 75.0, "ωB97M-V": 75.52, "Hartree–Fock": 77.24, "MP2": 74.78, "CCSD(T)": 75.37, "ZBL": 70.57, "Kr–C": 68.5, "Molière": 93.23}, {"distance_Å": 1.0, "r²SCAN": 50.72, "LDA": 49.2, "PBE0": 50.77, "ωB97M-V": 51.26, "Hartree–Fock": 52.73, "MP2": 50.56, "CCSD(T)": 51.13, "ZBL": 47.67, "Kr–C": 46.0, "Molière": 63.21}, {"distance_Å": 1.1, "r²SCAN": 34.37, "LDA": 33.05, "PBE0": 34.42, "ωB97M-V": 34.87, "Hartree–Fock": 36.17, "MP2": 34.2, "CCSD(T)": 34.78, "ZBL": 32.84, "Kr–C": 31.46, "Molière": 43.3}, {"distance_Å": 1.2, "r²SCAN": 22.81, "LDA": 21.63, "PBE0": 22.84, "ωB97M-V": 23.27, "Hartree–Fock": 24.41, "MP2": 22.61, "CCSD(T)": 23.2, "ZBL": 23.01, "Kr–C": 21.83, "Molière": 29.92}, {"distance_Å": 1.3, "r²SCAN": 14.5, "LDA": 13.47, "PBE0": 14.53, "ωB97M-V": 14.95, "Hartree–Fock": 15.93, "MP2": 14.3, "CCSD(T)": 14.9, "ZBL": 16.36, "Kr–C": 15.32, "Molière": 20.81}, {"distance_Å": 1.4, "r²SCAN": 8.569, "LDA": 7.692, "PBE0": 8.616, "ωB97M-V": 9.032, "Hartree–Fock": 9.848, "MP2": 8.4, "CCSD(T)": 8.992, "ZBL": 11.8, "Kr–C": 10.86, "Molière": 14.57}, {"distance_Å": 1.5, "r²SCAN": 4.409, "LDA": 3.675, "PBE0": 4.481, "ωB97M-V": 4.895, "Hartree–Fock": 5.561, "MP2": 4.285, "CCSD(T)": 4.865, "ZBL": 8.614, "Kr–C": 7.749, "Molière": 10.25}, {"distance_Å": 1.6, "r²SCAN": 1.548, "LDA": 0.937, "PBE0": 1.643, "ωB97M-V": 2.061, "Hartree–Fock": 2.592, "MP2": 1.471, "CCSD(T)": 2.037, "ZBL": 6.362, "Kr–C": 5.566, "Molière": 7.239}, {"distance_Å": 1.8, "r²SCAN": -1.623, "LDA": -2.05, "PBE0": -1.491, "ωB97M-V": -1.063, "Hartree–Fock": -0.74, "MP2": -1.618, "CCSD(T)": -1.081, "ZBL": 3.582, "Kr–C": 2.914, "Molière": 3.655}, {"distance_Å": 2.0, "r²SCAN": -2.838, "LDA": -3.151, "PBE0": -2.681, "ωB97M-V": -2.246, "Hartree–Fock": -2.053, "MP2": -2.764, "CCSD(T)": -2.254, "ZBL": 2.093, "Kr–C": 1.548, "Molière": 1.869}], "closest_approach": {"about": "The turning point of a head-on collision with that energy in the centre-of-mass frame, by interpolating each method's energies.", "values": [{"energy_eV": 1, "distance_Å": {"r²SCAN": 1.625, "LDA": 1.597, "PBE0": 1.63, "ωB97M-V": 1.65, "Hartree–Fock": 1.675, "MP2": 1.622, "CCSD(T)": 1.649, "ZBL": 2.296, "Kr–C": 2.141, "Molière": 2.189}, "formulas'_errors_in_%_of_r²SCAN's_distance": {"ZBL": 41.3, "Kr–C": 31.7, "Molière": 34.7}, "of_the_methods_but_Hartree–Fock": {"spread_in_%_of_r²SCAN's_distance": 3.3, "against_ZBL": "all stop the atoms closer together"}}, {"energy_eV": 3, "distance_Å": {"r²SCAN": 1.544, "LDA": 1.521, "PBE0": 1.547, "ωB97M-V": 1.562, "Hartree–Fock": 1.584, "MP2": 1.541, "CCSD(T)": 1.561, "ZBL": 1.865, "Kr–C": 1.791, "Molière": 1.859}, "formulas'_errors_in_%_of_r²SCAN's_distance": {"ZBL": 20.7, "Kr–C": 16.0, "Molière": 20.4}, "of_the_methods_but_Hartree–Fock": {"spread_in_%_of_r²SCAN's_distance": 2.6, "against_ZBL": "all stop the atoms closer together"}}, {"energy_eV": 10, "distance_Å": {"r²SCAN": 1.372, "LDA": 1.356, "PBE0": 1.373, "ωB97M-V": 1.381, "Hartree–Fock": 1.397, "MP2": 1.369, "CCSD(T)": 1.38, "ZBL": 1.452, "Kr–C": 1.424, "Molière": 1.507}, "formulas'_errors_in_%_of_r²SCAN's_distance": {"ZBL": 5.8, "Kr–C": 3.8, "Molière": 9.8}, "of_the_methods_but_Hartree–Fock": {"spread_in_%_of_r²SCAN's_distance": 1.8, "against_ZBL": "all stop the atoms closer together"}}, {"energy_eV": 30, "distance_Å": {"r²SCAN": 1.134, "LDA": 1.124, "PBE0": 1.134, "ωB97M-V": 1.138, "Hartree–Fock": 1.148, "MP2": 1.132, "CCSD(T)": 1.137, "ZBL": 1.125, "Kr–C": 1.113, "Molière": 1.199}, "formulas'_errors_in_%_of_r²SCAN's_distance": {"ZBL": -0.8, "Kr–C": -1.9, "Molière": 5.8}, "of_the_methods_but_Hartree–Fock": {"spread_in_%_of_r²SCAN's_distance": 1.3, "against_ZBL": "they disagree on the sign"}}, {"energy_eV": 100, "distance_Å": {"r²SCAN": 0.83, "LDA": 0.825, "PBE0": 0.83, "ωB97M-V": 0.831, "Hartree–Fock": 0.836, "MP2": 0.829, "CCSD(T)": 0.831, "ZBL": 0.816, "Kr–C": 0.81, "Molière": 0.882}, "formulas'_errors_in_%_of_r²SCAN's_distance": {"ZBL": -1.7, "Kr–C": -2.4, "Molière": 6.3}, "of_the_methods_but_Hartree–Fock": {"spread_in_%_of_r²SCAN's_distance": 0.7, "against_ZBL": "all stop the atoms farther apart"}}, {"energy_eV": 300, "distance_Å": {"r²SCAN": 0.595, "LDA": 0.593, "PBE0": 0.595, "ωB97M-V": 0.596, "Hartree–Fock": 0.598, "MP2": 0.595, "CCSD(T)": 0.596, "ZBL": 0.58, "Kr–C": 0.578, "Molière": 0.621}, "formulas'_errors_in_%_of_r²SCAN's_distance": {"ZBL": -2.5, "Kr–C": -2.9, "Molière": 4.3}, "of_the_methods_but_Hartree–Fock": {"spread_in_%_of_r²SCAN's_distance": 0.5, "against_ZBL": "all stop the atoms farther apart"}}, {"energy_eV": 1000, "distance_Å": {"r²SCAN": 0.3782, "LDA": 0.3775, "PBE0": 0.3782, "ωB97M-V": 0.3783, "Hartree–Fock": 0.3789, "MP2": 0.3782, "CCSD(T)": 0.3783, "ZBL": 0.3754, "Kr–C": 0.3737, "Molière": 0.3834}, "formulas'_errors_in_%_of_r²SCAN's_distance": {"ZBL": -0.7, "Kr–C": -1.2, "Molière": 1.4}, "of_the_methods_but_Hartree–Fock": {"spread_in_%_of_r²SCAN's_distance": 0.2, "against_ZBL": "all stop the atoms farther apart"}}, {"energy_eV": 3000, "distance_Å": {"r²SCAN": 0.2351, "LDA": 0.2349, "PBE0": 0.2351, "ωB97M-V": 0.2352, "Hartree–Fock": 0.2354, "MP2": 0.2352, "CCSD(T)": 0.2352, "ZBL": 0.2344, "Kr–C": 0.2314, "Molière": 0.2287}, "formulas'_errors_in_%_of_r²SCAN's_distance": {"ZBL": -0.3, "Kr–C": -1.6, "Molière": -2.7}, "of_the_methods_but_Hartree–Fock": {"spread_in_%_of_r²SCAN's_distance": 0.1, "against_ZBL": "all stop the atoms farther apart"}}]}, "momentum_transfer_cross_section": {"about": "The classical scattering integral of 1 − cos θ over the impact area, at that energy in the centre-of-mass frame, by our own quadrature. A calculated curve counts only where it's positive, so the pair's attraction is left out. The nuclear stopping is the energy that the moving atom loses to one at rest, integrated over the impact area, and so is that area times half its loss in a head-on collision. It's for the elements' mean masses, and leaves out electronic stopping.", "values": [{"energy_eV": 100, "area_Å²": {"r²SCAN": 2.71, "LDA": 2.67, "PBE0": 2.71, "ωB97M-V": 2.72, "Hartree–Fock": 2.76, "MP2": 2.71, "CCSD(T)": 2.72, "ZBL": 2.57, "Kr–C": 2.54, "Molière": 3.0}, "formulas'_errors_in_%_of_r²SCAN's_area": {"ZBL": -5.1, "Kr–C": -6.5, "Molière": 10.6}, "nuclear_stopping": {"Be on I": {"energy_in_the_laboratory_eV": 107, "eV_Å²": {"r²SCAN": 36.0, "ZBL": 34.1}}, "I on Be": {"energy_in_the_laboratory_eV": 1508, "eV_Å²": {"r²SCAN": 506.0, "ZBL": 481.0}}}}, {"energy_eV": 300, "area_Å²": {"r²SCAN": 1.43, "LDA": 1.42, "PBE0": 1.43, "ωB97M-V": 1.43, "Hartree–Fock": 1.44, "MP2": 1.43, "CCSD(T)": 1.43, "ZBL": 1.36, "Kr–C": 1.34, "Molière": 1.58}, "formulas'_errors_in_%_of_r²SCAN's_area": {"ZBL": -5.1, "Kr–C": -6.0, "Molière": 10.6}, "nuclear_stopping": {"Be on I": {"energy_in_the_laboratory_eV": 321, "eV_Å²": {"r²SCAN": 56.9, "ZBL": 54.0}}, "I on Be": {"energy_in_the_laboratory_eV": 4524, "eV_Å²": {"r²SCAN": 801.0, "ZBL": 760.0}}}}, {"energy_eV": 1000, "area_Å²": {"r²SCAN": 0.626, "LDA": 0.623, "PBE0": 0.626, "ωB97M-V": 0.626, "Hartree–Fock": 0.629, "MP2": 0.626, "CCSD(T)": 0.627, "ZBL": 0.601, "Kr–C": 0.597, "Molière": 0.659}, "formulas'_errors_in_%_of_r²SCAN's_area": {"ZBL": -3.9, "Kr–C": -4.6, "Molière": 5.3}, "nuclear_stopping": {"Be on I": {"energy_in_the_laboratory_eV": 1071, "eV_Å²": {"r²SCAN": 83.0, "ZBL": 79.7}}, "I on Be": {"energy_in_the_laboratory_eV": 15081, "eV_Å²": {"r²SCAN": 1170.0, "ZBL": 1120.0}}}}, {"energy_eV": 3000, "area_Å²": {"r²SCAN": 0.256, "LDA": 0.255, "PBE0": 0.255, "ωB97M-V": 0.256, "Hartree–Fock": 0.256, "MP2": 0.256, "CCSD(T)": 0.256, "ZBL": 0.253, "Kr–C": 0.249, "Molière": 0.252}, "formulas'_errors_in_%_of_r²SCAN's_area": {"ZBL": -1.2, "Kr–C": -2.7, "Molière": -1.2}, "nuclear_stopping": {"Be on I": {"energy_in_the_laboratory_eV": 3213, "eV_Å²": {"r²SCAN": 102.0, "ZBL": 100.0}}, "I on Be": {"energy_in_the_laboratory_eV": 45244, "eV_Å²": {"r²SCAN": 1430.0, "ZBL": 1410.0}}}}]}, "electronic_states": {"about": "In r²SCAN. The screening is the energy as a share of the bare nuclei's repulsion. The spin is the excess of electrons with one spin over those with the other, or 2S. Where S² is well over S(S + 1), the determinant mixes several spin states, and its spin needn't be the true ground state's. Other methods' spins are given where their lowest configuration's differs. A dipole is positive if the second atom's end is. The next configuration's energy is over the lowest's, and is given only where one that was run lies within 1 eV. It has to differ in its numbers of σ, π, δ or φ electrons, or of doubly filled orbitals.", "values": [{"distance_Å": 0.125, "screening": 0.396, "electrons": "25 σ, 24 π, 8 δ", "spin": 1, "S²": 0.75, "highest_filled_level_eV": -2.27, "dipole_D": 2.93, "starts_tried": 11}, {"distance_Å": 0.15, "screening": 0.347, "electrons": "25 σ, 24 π, 8 δ", "spin": 1, "S²": 0.75, "highest_filled_level_eV": -2.25, "dipole_D": 2.96, "next_configuration_eV": 0.95, "starts_tried": 8}, {"distance_Å": 0.2, "screening": 0.273, "electrons": "25 σ, 24 π, 8 δ", "spin": 1, "S²": 0.75, "highest_filled_level_eV": -2.25, "dipole_D": 2.49, "next_configuration_eV": 0.02, "starts_tried": 8}, {"distance_Å": 0.25, "screening": 0.215, "electrons": "24 σ, 25 π, 8 δ", "spin": 1, "S²": 0.75, "highest_filled_level_eV": -1.02, "dipole_D": -2.77, "next_configuration_eV": 0.61, "starts_tried": 8}, {"distance_Å": 0.3, "screening": 0.171, "electrons": "24 σ, 25 π, 8 δ", "spin": 1, "S²": 0.75, "highest_filled_level_eV": -1.0, "dipole_D": -3.02, "next_configuration_eV": 0.4, "starts_tried": 8}, {"distance_Å": 0.35, "screening": 0.138, "electrons": "25 σ, 24 π, 8 δ", "spin": 1, "S²": 0.75, "highest_filled_level_eV": -2.32, "dipole_D": 3.63, "next_configuration_eV": 0.51, "starts_tried": 8}, {"distance_Å": 0.4, "screening": 0.114, "electrons": "25 σ, 24 π, 8 δ", "spin": 1, "S²": 0.75, "highest_filled_level_eV": -2.44, "dipole_D": 3.8, "starts_tried": 8}, {"distance_Å": 0.45, "screening": 0.096, "electrons": "25 σ, 24 π, 8 δ", "spin": 1, "S²": 0.75, "highest_filled_level_eV": -2.47, "dipole_D": 3.75, "starts_tried": 8}, {"distance_Å": 0.5, "screening": 0.081, "electrons": "25 σ, 24 π, 8 δ", "spin": 1, "S²": 0.75, "highest_filled_level_eV": -2.36, "dipole_D": 3.74, "starts_tried": 8}, {"distance_Å": 0.6, "screening": 0.0576, "electrons": "25 σ, 24 π, 8 δ", "spin": 1, "S²": 0.75, "highest_filled_level_eV": -2.14, "dipole_D": 3.23, "next_configuration_eV": 0.89, "starts_tried": 8}, {"distance_Å": 0.7, "screening": 0.041, "electrons": "25 σ, 24 π, 8 δ", "spin": 1, "S²": 0.75, "highest_filled_level_eV": -2.01, "dipole_D": -0.56, "next_configuration_eV": 0.64, "starts_tried": 8}, {"distance_Å": 0.8, "screening": 0.0297, "electrons": "25 σ, 24 π, 8 δ", "spin": 1, "S²": 0.75, "highest_filled_level_eV": -2.16, "dipole_D": 0.49, "next_configuration_eV": 0.74, "starts_tried": 8}, {"distance_Å": 0.9, "screening": 0.0221, "electrons": "25 σ, 24 π, 8 δ", "spin": 1, "S²": 0.76, "highest_filled_level_eV": -2.49, "dipole_D": 1.68, "starts_tried": 6}, {"distance_Å": 1.0, "screening": 0.0166, "electrons": "25 σ, 24 π, 8 δ", "spin": 1, "S²": 0.75, "highest_filled_level_eV": -2.98, "dipole_D": 2.24, "starts_tried": 6}, {"distance_Å": 1.1, "screening": 0.0124, "electrons": "25 σ, 24 π, 8 δ", "spin": 1, "S²": 0.75, "highest_filled_level_eV": -3.5, "dipole_D": 2.26, "starts_tried": 6}, {"distance_Å": 1.2, "screening": 0.00897, "electrons": "25 σ, 24 π, 8 δ", "spin": 1, "S²": 0.75, "highest_filled_level_eV": -3.88, "dipole_D": 2.13, "starts_tried": 6}, {"distance_Å": 1.3, "screening": 0.00617, "electrons": "25 σ, 24 π, 8 δ", "spin": 1, "S²": 0.75, "highest_filled_level_eV": -4.12, "dipole_D": 2.02, "starts_tried": 6}, {"distance_Å": 1.4, "screening": 0.00393, "electrons": "25 σ, 24 π, 8 δ", "spin": 1, "S²": 0.75, "highest_filled_level_eV": -4.27, "dipole_D": 1.9, "starts_tried": 6}, {"distance_Å": 1.5, "screening": 0.00217, "electrons": "25 σ, 24 π, 8 δ", "spin": 1, "S²": 0.75, "highest_filled_level_eV": -4.39, "dipole_D": 1.74, "starts_tried": 6}, {"distance_Å": 1.6, "screening": 0.000811, "electrons": "25 σ, 24 π, 8 δ", "spin": 1, "S²": 0.75, "highest_filled_level_eV": -4.51, "dipole_D": 1.54, "starts_tried": 6}, {"distance_Å": 1.8, "screening": -0.000957, "electrons": "25 σ, 24 π, 8 δ", "spin": 1, "S²": 0.75, "highest_filled_level_eV": -4.79, "dipole_D": 0.96, "starts_tried": 6}, {"distance_Å": 2.0, "screening": -0.00186, "electrons": "25 σ, 24 π, 8 δ", "spin": 1, "S²": 0.75, "highest_filled_level_eV": -5.12, "dipole_D": 0.21, "starts_tried": 6}]}, "convergence_with_the_basis": [{"distance_Å": 0.25, "r²SCAN_eV": {"double_zeta": 2637.0, "triple_zeta": 2630.6, "quadruple_zeta": 2629.8}, "triple_over_quadruple_in_%": 0.0}, {"distance_Å": 0.6, "r²SCAN_eV": {"double_zeta": 295.3, "triple_zeta": 292.9, "quadruple_zeta": 292.6}, "triple_over_quadruple_in_%": 0.1}, {"distance_Å": 1.1, "r²SCAN_eV": {"double_zeta": 34.74, "triple_zeta": 34.37, "quadruple_zeta": 34.3}, "triple_over_quadruple_in_%": 0.2}, {"distance_Å": 1.5, "r²SCAN_eV": {"double_zeta": 4.522, "triple_zeta": 4.409, "quadruple_zeta": 4.391}, "triple_over_quadruple_in_%": 0.4}], "against_VASP": {"about": "How close VASP's PAW files can come. These are other runs than those above: r²SCAN without spin and with Fermi smearing of 0.3 eV, for the pair and its atoms, so that both codes treat spin and occupations alike. The values are free energies. VASP had its PBE-made files, a cubic box of 11 Å and the stated cutoff. Its error is against PySCF with all electrons, and includes those of its frozen cores, its overlapping spheres, its cutoff and its box, and that of PySCF's basis. The box's reached 3.5% in tests with Cs, at 3 eV. VASP's error is given as a percentage only where the all-electron repulsion is over 3 eV. A null is a run that didn't converge or finish, as VASP's may not where its spheres overlap far.", "values": [{"distance_Å": 0.7, "all_electrons_eV": 178.9, "VASP_eV": {"Be and I at 400 eV": 115.6, "Be_sv and I at 400 eV": 88.79, "Be_sv_GW and I_sv_GW at 900 eV": 193.3}, "error_in_%": {"Be and I at 400 eV": -35.4, "Be_sv and I at 400 eV": -50.4, "Be_sv_GW and I_sv_GW at 900 eV": 8.1}}, {"distance_Å": 0.8, "all_electrons_eV": 113.8, "VASP_eV": {"Be and I at 400 eV": 88.19, "Be_sv and I at 400 eV": 60.97, "Be_sv_GW and I_sv_GW at 900 eV": 122.5}, "error_in_%": {"Be and I at 400 eV": -22.5, "Be_sv and I at 400 eV": -46.4, "Be_sv_GW and I_sv_GW at 900 eV": 7.7}}, {"distance_Å": 0.9, "all_electrons_eV": 75.34, "VASP_eV": {"Be and I at 400 eV": 67.05, "Be_sv and I at 400 eV": 45.64, "Be_sv_GW and I_sv_GW at 900 eV": 80.94}, "error_in_%": {"Be and I at 400 eV": -11.0, "Be_sv and I at 400 eV": -39.4, "Be_sv_GW and I_sv_GW at 900 eV": 7.4}}, {"distance_Å": 1.0, "all_electrons_eV": 51.22, "VASP_eV": {"Be and I at 400 eV": 49.9, "Be_sv and I at 400 eV": 36.07, "Be_sv_GW and I_sv_GW at 900 eV": 53.77}, "error_in_%": {"Be and I at 400 eV": -2.6, "Be_sv and I at 400 eV": -29.6, "Be_sv_GW and I_sv_GW at 900 eV": 5.0}}, {"distance_Å": 1.1, "all_electrons_eV": 34.96, "VASP_eV": {"Be and I at 400 eV": 35.72, "Be_sv and I at 400 eV": 28.43, "Be_sv_GW and I_sv_GW at 900 eV": 35.78}, "error_in_%": {"Be and I at 400 eV": 2.2, "Be_sv and I at 400 eV": -18.7, "Be_sv_GW and I_sv_GW at 900 eV": 2.3}}, {"distance_Å": 1.2, "all_electrons_eV": 23.45, "VASP_eV": {"Be and I at 400 eV": 24.36, "Be_sv and I at 400 eV": 21.33, "Be_sv_GW and I_sv_GW at 900 eV": 23.67}, "error_in_%": {"Be and I at 400 eV": 3.9, "Be_sv and I at 400 eV": -9.0, "Be_sv_GW and I_sv_GW at 900 eV": 0.9}}, {"distance_Å": 1.3, "all_electrons_eV": 15.17, "VASP_eV": {"Be and I at 400 eV": 15.74, "Be_sv and I at 400 eV": 14.81, "Be_sv_GW and I_sv_GW at 900 eV": 15.23}, "error_in_%": {"Be and I at 400 eV": 3.7, "Be_sv and I at 400 eV": -2.4, "Be_sv_GW and I_sv_GW at 900 eV": 0.4}}, {"distance_Å": 1.4, "all_electrons_eV": 9.253, "VASP_eV": {"Be and I at 400 eV": 9.513, "Be_sv and I at 400 eV": 9.346, "Be_sv_GW and I_sv_GW at 900 eV": 9.283}, "error_in_%": {"Be and I at 400 eV": 2.8, "Be_sv and I at 400 eV": 1.0, "Be_sv_GW and I_sv_GW at 900 eV": 0.3}}, {"distance_Å": 1.5, "all_electrons_eV": 5.099, "VASP_eV": {"Be and I at 400 eV": 5.186, "Be_sv and I at 400 eV": 5.192, "Be_sv_GW and I_sv_GW at 900 eV": 5.12}, "error_in_%": {"Be and I at 400 eV": 1.7, "Be_sv and I at 400 eV": 1.8, "Be_sv_GW and I_sv_GW at 900 eV": 0.4}}, {"distance_Å": 1.6, "all_electrons_eV": 2.243, "VASP_eV": {"Be and I at 400 eV": 2.255, "Be_sv and I at 400 eV": 2.287, "Be_sv_GW and I_sv_GW at 900 eV": 2.261}}, {"distance_Å": 1.8, "all_electrons_eV": -0.92, "VASP_eV": {"Be and I at 400 eV": -0.944, "Be_sv and I at 400 eV": -0.913, "Be_sv_GW and I_sv_GW at 900 eV": -0.905}}]}, "notes_on_the_results": {"doubts": ["At 0.3 Å the outermost electron's level is bound by under 1 eV, if at all, so the basis may hold it too tightly."]}, "run_times": ["a free atom's levels in PySCF, in r²SCAN and then Hartree–Fock, to choose its frozen core, 2 runs (1 atoms): 2 to 10 s each on 16 vCPUs (AMD EPYC).", "all-electron runs of a free atom in PySCF: a search of its configurations in r²SCAN, and then LDA, PBE0, ωB97M-V, Hartree–Fock, MP2 and CCSD(T), 2 runs (1 atoms): 8 to 36 s each on 16 vCPUs (AMD EPYC, Intel Xeon).", "all-electron runs of the pair at each distance in PySCF: a search of its configurations in r²SCAN, and then LDA, PBE0, ωB97M-V, Hartree–Fock, MP2 and CCSD(T) (2 atoms): 1,772 s on 32 vCPUs (AMD EPYC).", "a search of the pair's configurations, in all-electron Hartree–Fock in PySCF (2 atoms): 126 s on 16 vCPUs (AMD EPYC).", "all-electron r²SCAN single points without spin in PySCF, of the pair and its atoms (2 atoms): 48 s on 16 vCPUs (AMD EPYC)."]}